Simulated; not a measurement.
{"formula": "Sc3MgN", "space_group": "P2_1/m", "property": "plasma frequency and Fermi velocity", "method": {"name": "r²SCAN", "program": "The DFT code and BoltzTraP2 26.3.1", "known_error": "In our tests on 28 metals, its plasma frequencies missed the measured ones by 13% in the median and were mostly too high, most of all in the magnets Fe and FeSn, at 1.7 and 2.6 times the measured."}, "notes": ["BoltzTraP2 interpolated the bands from 1110 irreducible k-points. The sums over the Fermi surface are at 300 K, without spin–orbit coupling. The plasma frequency is Drude's, unscreened. All electrons are taken to have one mean free path λ, which isn't calculated. Correlations that make electrons heavier are left out.", "These are the figures of the magnetic order that is given, and can change much with that order.", "The remaining notes are on the crystal's structure and ground state.", "r²SCAN can give a metal moments that are too large, or that the real one lacks, and can choose the wrong order."], "values": {"plasma_frequency_eV": 1.9, "rms_fermi_velocity_1e5_m_per_s": 2.15, "resistivity_times_mean_free_path_1e-16_ohm_m2": 31.7, "lowest_plasma_frequency_eV": 0.84, "highest_plasma_frequency_eV": 2.33, "resistivity_times_mean_free_path_along_best_axis_1e-16_ohm_m2": 20.7, "resistivity_times_mean_free_path_along_worst_axis_1e-16_ohm_m2": 130}, "structure": {"cell": {"a": 5.589, "b": 3.233, "c": 10.712, "beta": 98.4}, "sites": [["Sc", "2e", 0.0354, 0.25, 0.3786], ["Sc", "2e", 0.62, 0.25, 0.1154], ["Sc", "2e", 0.8883, 0.25, 0.8854], ["Mg", "2e", 0.4621, 0.25, 0.6247], ["N", "2e", 0.254, 0.25, 0.001]], "relaxed_in": "r²SCAN", "starting_structure": "a calculated one from the Alexandria database"}, "ground_state": {"method": "r²SCAN", "program": "dft", "energy_above_hull_meV_per_atom": 73, "magnetic_order": "antiferromagnetic"}, "notes_on_the_results": {"notes": ["The plasma frequency is 2.33 eV along b, 2.16 at 3° from a and 0.84 at 3° from the normal to the ab plane, with a root mean square of 1.90. On their own k-mesh, these sums have 0.57 states per eV and atom at the Fermi level.", "The resistivity times λ is 20.7 × 10⁻¹⁶ Ω m² along b, 25.9 at 3° from a and 130 at 3° from the normal to the ab plane, with a harmonic mean of 31.7.", "The remaining notes are on the crystal's structure and ground state.", "The crystal lies 73 meV per atom above another structure of this formula, one from Alexandria in space group Pm-3m."]}, "run_times": {"this_property": ["r²SCAN single point with band energies, 8 runs (20 atoms, 252 k-points, spin-polarised): from 53 s (bands at 165 k-points) to 3.5 min (bands at 555 k-points) on 16 vCPUs, summing to 15 min.", "BoltzTraP2, band interpolation and Boltzmann transport, 4 runs (20 atoms, 24 bands): from 4 s (60 irreducible k-points) to 12 s (1,110 irreducible k-points) on 4 vCPUs (AMD EPYC), summing to 25 s.", "Together these used 4.0 vCPU-hours."]}}